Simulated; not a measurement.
{"formula": "CeAu4Si2", "space_group": "Cmmm", "property": "surface energy and work function", "of": {"face": "(0 0 1)", "termination": "half a plane of CeAu2, with Au2Si2 at 2.20 Å beneath it as cut"}, "method": {"name": "r²SCAN on a slab", "program": "dft", "known_error": "In our r²SCAN tests on four faces of Fe and Ni, work functions were 0.25 to 1.0 eV too low, and Fe's mean surface energy matched measurement; other magnets' are untested."}, "notes": ["The slab was started in the crystal's magnetic order, and no other was tried at the face.", "Its f electrons can settle in other orbitals than the crystal's, which isn't checked directly. In our tests that moved a metal's surface energy by about 0.1 J/m², and made an oxide's far too high.", "The surface stress is rough: in our test on one face of a metal, it went from 0.8 to 1.9 N/m with the mesh and the thickness.", "The moments are sizes, for each element's outermost atoms, however deep those lie. Each is within a sphere whose radius is about 0.4 of its atom's shortest bond, so a change in that bond at the face changes the value by that alone.", "The cut leaves half of one plane on each side, and a face that ends in a whole plane can have very different values.", "The cut breaks 26.7 Au–Au (3.01 to 3.10 Å), 13.4 Ce–Si (3.32 Å), 6.7 Au–Si (2.50 Å) and 6.7 Ce–Au (3.24 Å) bonds per nm², for the two new faces together.", "The slab is bare and stoichiometric. A learned potential (PET-OMat) chose its cut and starting positions, from which r²SCAN relaxed it. A reconstruction may have been missed, and no other thickness was tried.", "The values leave out spin–orbit coupling.", "The remaining notes are on the crystal's structure and ground state.", "r²SCAN leaves the 4f electron of trivalent Ce at the Fermi level, which can make an insulator a metal. A partly filled 4f shell has several states in r²SCAN, and a calculation can end in one that is up to 0.1 eV per atom above the lowest.", "r²SCAN can give a metal moments that are too large, or that the real one lacks, and can choose the wrong order."], "caution": "Some of these results are doubtful; see the notes after them.", "values": {"surface_energy_J_per_m2": 1.27, "work_function_eV": 4.22, "tensile_surface_stress_averaged_over_directions_N_per_m": 2.5, "outer_atoms_move_out_from_slab_middle_A": {"Ce": -0.1, "Au": 0.01}, "moment_within_spheres_of_topmost_atoms_μB": {"Ce": 1.04}, "their_moment_within_spheres_in_the_crystal_μB": {"Ce": 0.98}}, "structure": {"cell": {"a": 4.385, "b": 13.661, "c": 4.396}, "sites": [["Ce", "2a", 0, 0, 0], ["Au", "4i", 0, 0.3253, 0], ["Au", "4j", 0, 0.1742, 0.5], ["Si", "4j", 0, 0.413, 0.5]], "relaxed_in": "r²SCAN", "starting_structure": "a calculated one from the Materials Project", "slab": {"atoms": 42, "thickness_A": 13.2, "surface_cell": {"a": 4.38, "b": 13.66, "gamma": 90.0}}}, "ground_state": {"method": "r²SCAN", "program": "dft", "energy_above_hull_meV_per_atom": 0, "magnetic_order": "ferromagnetic", "kind_of_order_is_decided_in_this_method": false}, "notes_on_the_results": {"notes": ["Those differ slightly, which adds to the error of any difference between the runs, and can by itself fail a check.", "Another cut of this face gives 1.17 J/m², as the mean of its two sides.", "The remaining notes are on the crystal's structure and ground state.", "The magnetic order is undecided, since the lowest states are too close to rank with confidence."]}, "run_times": {"this_property": ["The learned potential PET-OMat, first guess at the structure, which DFT may not use (7 atoms): 9 s on 4 vCPUs (AMD EPYC).", "The learned potential PET-OMat, screening and relaxations of candidate slabs, 3 runs (at most 96 atoms): from 55 s (1 face) to 5.2 min (13 faces) on 16 vCPUs (AMD EPYC), summing to 7.1 min.", "r²SCAN relaxation in a fixed cell, 2 runs (81 k-points, spin-polarised, cell with vacuum): 2.5 min (14 atoms, 5 steps) and 15 min (21 atoms, 6 steps) on 16 vCPUs (AMD EPYC).", "r²SCAN relaxation in a fixed cell, 3 runs (spin-polarised, cell with vacuum): from 45 min (21 atoms, 54 k-points, 6 steps) to 3.7 h (42 atoms, 30 k-points, 13 steps) on 32 vCPUs, summing to 6.0 h.", "r²SCAN single point, 3 runs (spin-polarised, cell with vacuum): from 1.7 min (14 atoms, 169 k-points) to 23 min (42 atoms, 52 k-points) on 16 vCPUs (AMD EPYC), summing to 44 min.", "r²SCAN single point, 2 runs (spin-polarised, cell with vacuum): 9.9 min (42 atoms, 56 k-points) and 18 min (21 atoms, 104 k-points) on 32 vCPUs (AMD EPYC).", "r²SCAN single point, 5 runs (spin-polarised): from 38 s (7 atoms, 1,690 k-points) to 84 s (14 atoms, 896 k-points) on 16 vCPUs (AMD EPYC), summing to 4.4 min.", "r²SCAN relaxation in a fixed cell, with its SCF unconverged, 3 runs (spin-polarised, cell with vacuum): from 15 min (42 atoms, 27 k-points) to 29 min (42 atoms, 30 k-points) on 16 vCPUs (AMD EPYC), summing to 71 min.", "r²SCAN single point, with its SCF unconverged (21 atoms, 104 k-points, spin-polarised, cell with vacuum): 20 min on 16 vCPUs (AMD EPYC).", "Together these used 250 vCPU-hours.", "These runs were for 5 cuts of its faces together."]}}